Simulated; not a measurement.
{"property": "core-level binding energies and their shifts (XPS)", "surface": "bare AlN(10-10)", "species": "HNMe2 (dimethylamine), adsorbed whole. Its N is bonded to 1 Al of the surface. It donates 1 hydrogen bond.", "structure_from": "r²SCAN+rVV10 in our DFT code relaxed it, after a search with a learned potential. It's the lowest structure found in which the adsorbate stays whole, and its reactions, which may lead lower, weren't searched for. In that functional it lies at -2.27 eV from the clean slab and the free adsorbate.", "series": ["Core levels after adsorption of HNMe2 on the bare nonpolar faces of hexagonal semiconductors, changing the compound", "Core levels after adsorption of HNMe2 on AlN(10-10), changing how the surface is ended"], "slab": "The slab was cut from the bulk crystal, with 4 bilayers and a bare, relaxed back. The lowest 2 are held. Here its cell has 48 Al, 49 N, 2 C and 7 H in all, on 0.93 nm², which makes 1.08 of the added species per nm².", "definition": "A binding energy is the energy that takes one electron out of that atom's core shell, with the other electrons relaxed and the nuclei held, as in the main line of an X-ray photoelectron spectrum (XPS). It counts from the clean face's vacuum level, with the substrate's own lines held where they are on the clean face, as spectra are aligned in practice. A measured spectrum counts from the sample's Fermi level, and so lies several eV lower, so it's the distances between the lines here, the substrate's included, that compare with one. A shift is this line less the other, so that a positive one is a higher binding energy. Its initial-state part is the change in the depth of the shell's Kohn–Sham level without a hole, and its final-state part is the rest, which is negative where the hole is better screened. Satellites, multiplets and vibrations are left out.", "method": "Plane-wave PAW DFT in VASP 6.6.1, in r²SCAN, HSE06 and PBEsol, all on that one structure, with a cutoff of 450 eV, real-space projectors, Gaussian smearing of 0.05 eV, the Γ point, and the Coulomb kernel cut off across the vacuum. The PAW files are Al_GW, N_GW, C and H. Each energy is the difference of two self-consistent total energies, with and without the hole (ΔSCF). The hole is spherical and has no spin, and the rest of the core is frozen. The runs have no spin. The electron leaves the slab. Our own classical correction turns the thin slab, with a hole in every cell, into a thick solid with one hole. It treats the hole as a charge in a layered dielectric (after Komsa and Pasquarello, Phys. Rev. Lett. 110, 095505, 2013), whose permittivity is the slab's own answer to a field in r²SCAN. With a hole the bands' fillings are held, with few or no empty bands, so VASP's warnings of too few bands and of their order are expected. The energy is minimised until a step gains under 3 meV, or for at most 16 steps (twice, if those still gain over 30), in PBEsol from the ground state's orbitals, and then in each other functional from the last one's. That aims at the state which grows out of the ground state, though where the hole pulls an empty level down, electrons can drift into it. Charges are Bader's, from critic2, and count the hole's own. They're only a rough guide to a shift, since a hole makes its atom's basin swell, and the border between two atoms of one element moves easily. So a species' gain of Bader electrons overstates what the hole draws from the slab, most of all where its atom is bonded to the surface. A bond here is a distance within about 0.4 Å of the sum of two covalent radii.", "scale": "The calculation gives only differences, so each functional is made to match one measured line of each element, which no shift depends on: N 1s at 405.52 eV in NH3 gas (as given by Jana and Herbert, 2023); C 1s at 290.84 eV in CH4 gas (as given by Wang and Chong, 2025); Al 2p3/2 at 72.7 eV from the Fermi level in aluminium (as given by Preobrajenski et al., 2021), with HSE06 made to match r²SCAN on AlCl3 gas instead. ", "known_errors": "Our lab check was on OH, water and small molecules on oxides, half of them on TiO₂. r²SCAN missed 14 measured shifts between two lines of one element in one sample by 0.30 eV on average, or 11% of their mean size (HSE06 by 0.31 eV and PBEsol by 0.29 eV), and by 1.1 at most, and had the right sign in 14 of the 14 of 0.2 eV or more. It missed 4 distances between lines of unlike elements by 0.34 eV on average, or 0.16% (HSE06 by 0.26 eV and PBEsol by 0.53 eV), and by 0.5 at most. That met our own marks. It had no case like this one, with such a species on this sort of substrate, so these values' errors may be larger. The scale of Al is set in a metallic crystal, and carries over to other materials less well. On such scales r²SCAN's binding energies of gases were off from measurements by -0.1 to +0.1 eV for Sn, -1.2 to -0.3 eV for Ti, -1.1 to -0.3 eV for Cr, +0.3 to +0.4 eV for Fe and +0.2 to +0.9 eV for Co (at most 0.3%), and no other element was tested. A distance between such a line and another element's has that error too, and shifts between like compounds should be surer. On the molecules by which we chose the PAW files, r²SCAN's shifts differed on average from those of all-electron PySCF, whose whole core relaxes, by 0.04 eV for N (1%; 8 molecules; 0.02 eV in the final-state part alone), 0.05 eV for C (1%; 10 molecules; 0.03 eV in the final-state part alone) and 0.15 eV for Al (6%; 6 molecules; 0.09 eV in the final-state part alone). In tests on a few insulators and semiconductors, a line moved by 0.03 eV on average and 0.16 at most with the holes twice as far apart, at the same coverage (21 holes, in PBEsol); by 0.03 eV on average and 0.10 at most with a thicker slab (9 holes, in PBEsol); by 0.01 eV on average and 0.08 at most with a finer k-mesh (15 holes, in PBEsol); by 0.03 eV on average and 0.13 at most with a cutoff of 600 eV and exact projectors (9 holes, in r²SCAN). Between our thin slabs of one compound, the distance of the substrate's own lines from each other varies by up to about 0.4 eV (0.7 in SrTiO₃). No shift of a surface species from a free molecule was checked against measurements, and such a one also has the error of the face's vacuum level. The lines are for this coverage, and include the field of the species in the other cells. In three PBEsol tests outside metals, a quarter of the coverage moved a line by 0.14 to 0.37 eV, or 14 to 27% of the species' change to the vacuum level. A line also depends on its structure: bonds 0.02 Å shorter moved one molecule's Hf 4f by 0.22 eV.", "substrate": {"about": "Its own lines are of a hole on one atom near the clean slab's middle, which is only 4 Å under its outermost atoms, moved by their initial-state shifts to the mean of that element's atoms there.", "binding_energy_eV": {"Al 2p3/2": {"r²SCAN": 77.53, "HSE06": 77.4, "PBEsol": 77.48}, "N 1s": {"r²SCAN": 401.11, "HSE06": 401.12, "PBEsol": 401.35}}, "electronic_permittivity_in_the_slab's_middle_in_r²SCAN": 4.4, "change_of_the_vacuum_level_from_the_clean_face's_in_r²SCAN_eV": -0.97}, "lines": [{"line": "N 1s", "atom": "N1", "which_is": "N in HNMe2, bonded to H and 2 C, and to Al of the surface", "atoms_like_it_with_itself": 1, "bond_lengths_ang": {"H": [1.05], "C": [1.47, 1.47], "surface Al": [1.99]}, "hydrogen_bonds": ["donated to N, 1.91 Å from the H"], "height_over_the_clean_face's_outermost_heavy_atom_ang": 1.8, "binding_energy_eV": {"r²SCAN": 405.29, "HSE06": 405.34, "PBEsol": 405.36}, "shifts": [{"from": "the substrate's own line", "eV": {"r²SCAN": 4.18, "HSE06": 4.22, "PBEsol": 4.0}, "initial-state_part_in_r²SCAN_eV": 3.15, "final-state_part_in_r²SCAN_eV": 1.03}, {"from": "free HNMe2's N bonded to H and 2 C", "eV": {"r²SCAN": 0.43, "HSE06": 0.46, "PBEsol": 0.39}, "initial-state_part_in_r²SCAN_eV": 2.23, "final-state_part_in_r²SCAN_eV": -1.8}], "in_r²SCAN": {"bader_charge_without_and_with_the_hole_e": [-1.38, -1.29], "species'_gain_of_bader_electrons_with_the_hole": 0.2, "correction_for_the_hole's_images_already_included_eV": 3.68}}, {"line": "C 1s", "atom": "C2", "which_is": "C in HNMe2, bonded to 3 H and N", "atoms_like_it_with_itself": 2, "bond_lengths_ang": {"H": [1.09, 1.09, 1.09], "N": [1.47]}, "height_over_the_clean_face's_outermost_heavy_atom_ang": 2.5, "binding_energy_eV": {"r²SCAN": 291.48, "HSE06": 291.5, "PBEsol": 291.39}, "shifts": [{"from": "free HNMe2's C bonded to 3 H and N", "eV": {"r²SCAN": 0.08, "HSE06": 0.09, "PBEsol": -0.02}, "initial-state_part_in_r²SCAN_eV": 1.55, "final-state_part_in_r²SCAN_eV": -1.47}], "in_r²SCAN": {"bader_charge_without_and_with_the_hole_e": [0.27, -0.8], "species'_gain_of_bader_electrons_with_the_hole": 0.15, "correction_for_the_hole's_images_already_included_eV": 3.81}}, {"line": "Al 2p3/2", "atom": "Al3", "which_is": "surface Al bonded to 3 N, and to N of the species", "atoms_like_it_with_itself": 1, "bond_lengths_ang": {"N": [1.79, 1.89, 1.89], "species N": [1.99]}, "height_over_the_clean_face's_outermost_heavy_atom_ang": 0.0, "binding_energy_eV": {"r²SCAN": 77.77, "HSE06": 77.67, "PBEsol": 77.7}, "shifts": [{"from": "the substrate's own line", "eV": {"r²SCAN": 0.24, "HSE06": 0.27, "PBEsol": 0.22}, "initial-state_part_in_r²SCAN_eV": 0.07, "final-state_part_in_r²SCAN_eV": 0.17}], "in_r²SCAN": {"bader_charge_without_and_with_the_hole_e": [2.39, 2.68], "correction_for_the_hole's_images_already_included_eV": 3.34}}], "agreement_of_the_functionals": {"shifts_whose_sign_they_agree_on": 3, "shifts_whose_sign_they_disagree_on": 0, "other_shifts_within_0.1_eV_of_zero_in_one_or_more": 1, "their_mean_span": "0.11 eV, or 9% of the shifts' mean size"}, "clean_face's_top_atoms'_binding_energies_in_r²SCAN_eV": ["N bonded to 3 Al, 0.0 Å deep: 400.17", "Al bonded to 3 N, 0.2 Å deep: 78.31", "Al bonded to 4 N, 0.8 Å deep: 77.14", "N bonded to 4 Al, 0.8 Å deep: 401.69"], "structure": {"about": "In Å, with z along the outward normal. The atoms with lines are numbered, and the rest of the species and the slab's nearest atoms follow.", "cell_ang": [[10.556, 0.0, 0.0], [-4.685, 8.773, 0.0], [0.0, 0.0, 23.0]], "atoms": ["N1 0.00 0.00 0.00", "C2 0.96 0.81 0.77", "Al3 -0.43 0.81 -1.77", "C -1.21 -0.34 0.78", "H -1.88 0.52 0.82", "H -1.70 -1.19 0.30", "H -0.94 -0.64 1.79", "H 0.47 -0.88 -0.31", "H 1.94 0.73 0.30", "H 1.07 0.42 1.79", "H 0.64 1.85 0.81", "N -1.27 2.39 -1.74", "N -1.46 -0.53 -2.60", "N 1.26 0.92 -2.60", "N 1.08 -2.01 -1.73", "Al 2.28 2.30 -1.99", "Al -3.18 -0.61 -1.99", "Al -0.58 -2.21 -2.54", "Al 2.16 -0.75 -2.54", "Al -2.90 2.17 -2.52", "Al -0.19 3.62 -2.52", "N 3.80 -0.54 -1.74", "N -1.66 -3.46 -1.74", "Al -1.75 0.02 -4.42", "Al 0.96 1.46 -4.42", "N 1.46 3.85 -1.75", "N -4.01 0.92 -1.75", "Al 1.90 -3.56 -1.97", "N -2.65 1.67 -4.40", "N 0.09 3.14 -4.40", "N -0.11 0.20 -5.30"]}, "run_times": ["the ground state of a slab in VASP, in PBEsol and then r²SCAN and then HSE06, with its answer to a field (106 atoms): 629 s on 16 vCPUs (AMD EPYC).", "a core hole of a slab in VASP, in PBEsol and then r²SCAN and then HSE06, 3 runs (106 atoms): 237 to 329 s each on 16 vCPUs (AMD EPYC, Intel Xeon)."]}